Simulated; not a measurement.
{"formula": "Ag2In5", "space_group": "I4/mmm", "property": "plasma frequency and Fermi velocity", "method": {"name": "r²SCAN", "program": "The DFT code and BoltzTraP2 26.3.1", "known_error": "In our tests on 28 metals, its plasma frequencies missed the measured ones by 13% in the median and were mostly too high, most of all in the magnets Fe and FeSn, at 1.7 and 2.6 times the measured."}, "notes": ["BoltzTraP2 interpolated the bands from 2112 irreducible k-points. The sums over the Fermi surface are at 300 K, without spin–orbit coupling. The plasma frequency is Drude's, unscreened. All electrons are taken to have one mean free path λ, which isn't calculated. Correlations that make electrons heavier are left out."], "structure": {"cell": {"a": 3.396, "c": 28.316}, "sites": [["Ag", "4e", 0, 0, 0.2772], ["In", "2a", 0, 0, 0], ["In", "4e", 0, 0, 0.161], ["In", "4e", 0, 0, 0.4185]], "relaxed_in": "r²SCAN", "starting_structure": "a calculated one from the Alexandria database"}, "values": {"plasma_frequency_eV": 7.79, "rms_fermi_velocity_1e5_m_per_s": 11.9, "resistivity_times_mean_free_path_1e-16_ohm_m2": 10.3, "lowest_plasma_frequency_eV": 7.08, "highest_plasma_frequency_eV": 8.13, "resistivity_times_mean_free_path_along_best_axis_1e-16_ohm_m2": 9.57, "resistivity_times_mean_free_path_along_worst_axis_1e-16_ohm_m2": 12.0}, "ground_state": {"method": "r²SCAN", "program": "dft", "energy_above_hull_meV_per_atom": 70, "magnetic_order": "none"}, "notes_on_the_results": {"notes": ["The plasma frequency is 8.13 eV in the ab plane and 7.08 along c, with a root mean square of 7.79. On their own k-mesh, these sums have 0.39 states per eV and atom at the Fermi level.", "The resistivity times λ is 9.57 × 10⁻¹⁶ Ω m² in the ab plane and 12.0 along c, with a harmonic mean of 10.3."]}, "run_times": {"this_property": ["r²SCAN single point with band energies, 2 runs (7 atoms, 256 k-points): 13 s (bands at 63 k-points) and 18 s (bands at 132 k-points) on 4 vCPUs (AMD EPYC).", "r²SCAN single point with band energies, 8 runs (7 atoms, 256 k-points): from 10 s (bands at 320 k-points) to 19 s (bands at 1,056 k-points) on 16 vCPUs (AMD EPYC), summing to 1.9 min.", "BoltzTraP2, band interpolation and Boltzmann transport, 5 runs (7 atoms): from 13 s (6 bands, 63 irreducible k-points) to 51 s (7 bands, 2,112 irreducible k-points) on 4 vCPUs (AMD EPYC), summing to 1.9 min.", "Together these used 40 vCPU-minutes."]}}